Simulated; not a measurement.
{"defect": "interstitial H", "place": "0.4 Å into the monolayer WSe₂ from interface 2, monolayer WSe₂ over amorphous HfO₂", "stack": "amorphous HfO₂ on monolayer WSe₂", "series": ["interstitial H in a stack of amorphous HfO₂ on monolayer WSe₂, by its depth at interface 2, monolayer WSe₂ over amorphous HfO₂"], "model": "The clean cell has 210 atoms and is 13.2 × 11.4 Å in the plane. It repeats 6 Å of monolayer WSe₂ and 14 Å of amorphous HfO₂, with no vacuum. The periodic stack alternates unstrained monolayer WSe₂ with amorphous HfO₂, whose outermost O atoms are 12 Å apart, across van der Waals gaps. Two Se atoms have weak bonds, of 3.2 and 3.3 Å, to exposed Hf. The oxide's faces have 2.7 hydroxyl groups per nm². The oxide was melted and quenched alone, between flat walls, on the learned potential NEP89, and then annealed on the learned potential PET-MAD, while a restraint kept the film from polarising along the normal. This one was chosen from 8 that r²SCAN+rVV10 relaxed, by their energies, gaps, built-in fields and odd coordinations. r²SCAN+rVV10 aged it by keeping whichever of 126 local disturbances lowered it, and relaxed its atoms and its period. It is one model of many possible local structures.", "method": "Plane-wave PAW DFT in our DFT code, with waves that fade out about a cutoff of 510 eV and end at 561, the one k-point (¼, ¼, ¼) and 0.01 eV of Gaussian smearing. The meta-GGA r²SCAN and the screened hybrid HSE06 each relaxed all the atoms, at a fixed lattice. In this stack r²SCAN has rVV10 and HSE06 has D3(BJ), and the others have no dispersion. In the model that corrects for periodic images, the sheet has its bulk crystal's permittivities over one layer's spacing, and a further 0.6 Å of vacuum, with smoothed edges, parts it from the insulator on each side. That width was fitted to the far atoms' potentials in 58 charged states of such stacks with glasses, and in five with h-BN. The learned potential PET-MAD, which knows no charge, relaxed 120 starts near this site and proposed 32 forms. Rough neutral single points, and then the relaxed states' orbitals, suggested which charges could be stable with the Fermi level between about -1.6 and 3.3 eV on HSE06's scale below. No charge past ±4 was tried, nor past ±2 in a cell that differs from the clean one only by an O atom or an added H. r²SCAN relaxed the likeliest forms, and some that were built by rule, with the charge +1, 0 or −1. In each charge that it held, it also relaxed any new form among the lowest two that another learned potential found from those forms and 32 or more distortions. That search had two rounds, whose starts and forms are counted together, repeats included. The second had more and other distortions, and handed up to twice as many forms to r²SCAN. HSE06 relaxed the lowest of them and further starts, with the charge +1, 0 or −1. Each charge's lowest state was then solved again, in every functional, with a free spin and a search for lower electronic states. A charge counts only if it stays at the defect. Its periodic images are removed by this study's own solution of Komsa and Pasquarello's model, with a Gaussian charge and a fitted dipole between layers of calculated permittivity, lined up at the far atoms. As a check, HSE06 relaxed each state again in a cell of twice the area, without that search. A layer's band edges are calculated apart, in the same functional on a k-mesh, and lined up by the potential at its inner atoms. They are the bulk material's, and lack a thin layer's confinement, though a monolayer's are those of the lone sheet. A crystal's have r²SCAN's shift from spin–orbit coupling, which nothing else has, and a glass's lie in the tails of its bands. No energy has vibrations or temperature.", "known_errors": "Against 10 measured levels of dangling bonds at Si and SiC under SiO₂, HSE06 was 0.58 eV off on average (28% of the gap). That failed our check, as it did no better between like cases than predicting no change. On Si its +1/0 levels were on average 0.31 eV too low (28%), and its 0/−1 levels 0.13 eV too high (12%). On SiC those of a C adatom over a second-layer C, which may not be the measured centre, were 2.01 eV too high (62%). Against 46 measured levels of main-group defects in bulk crystals, placed in the middle of such stacks' channels, HSE06 gave a value for 43, and was 0.13 eV off on average (7% of the gap). That missed our marks, but beat predicting no change between like cases. Against 24 measured levels of transition metals placed likewise, HSE06 was 0.18 eV off on average (13% of the gap). That passed our check. Against 9 measured levels in insulators, which are less surely assigned, HSE06 gave a value for 7, and was 0.54 eV off on average (8% of the insulator's calculated gap), mostly too low. That missed our marks, but beat predicting no change between like cases. Against 36 measured valence offsets at insulators, HSE06 was 0.73 eV off on average (36% of their size), mostly too low. That missed our marks, but beat predicting no change between like cases. HSE06's isotropic hyperfine couplings were a median of 22% from 9 measured ones. That missed our marks, but beat predicting no change between like cases. A 4×4 k-mesh moved r²SCAN's formation energies of seven defects by up to 0.03 eV (about 1%) in a stack on Si that is 12 Å wide, and a Si vacancy's by 0.18 eV (about 5%) in one of 11 Å. The search for forms had one round unless the method says two, and it can miss a lower one, above all in a glass. After one round, a harder search put some charge over 0.1 eV lower in r²SCAN in 18 of 70 random defects, by 0.55 eV on average (19% of those formation energies) and up to 1.3. After two, a third round did so in 8 of 50 others, by 0.47 eV on average (23% of those formation energies) and up to 1.0. A state with fewer than two unpaired electrons had our DFT code's light search for lower electronic states, and its standard one lowered none of 180 such states. In 139 defects, VASP's r²SCAN levels on the same structures differed by 0.02 eV on average (0.8% of the first layer's HSE06 gap).", "notes": ["In charge +1 and 0 the atoms ended in different forms in HSE06 and r²SCAN, so part of their difference is one of structure.", "In charge −1 it lies 0.9 Å into the amorphous HfO₂ from interface 2, monolayer WSe₂ over amorphous HfO₂.", "At a level outside the gap of monolayer WSe₂, one of the two charges would in time give its carrier to those bands. It stays at the defect here, since this thin cell's gap is wider or its own atoms hold it."], "conventions": "Edges, levels and orbitals count from each functional's own valence edge of monolayer WSe₂, where that layer comes nearest to the defect. A formation energy has the Fermi level there, and exchanges atoms with H₂ molecules. Atoms keep their numbers in the clean stack. The near atoms' places count from the defect's centre, with z across the layers. Each is at its periodic image nearest that, so a bond may cross the cell's edge. An IAO charge is an atom's charge in our DFT code's intrinsic atomic orbitals. A distortion leaves out any shift of the whole sheet against the film.", "band_edges_eV": {"HSE06": {"monolayer WSe₂": {"valence": 0.0, "conduction": 1.75}, "amorphous HfO₂": {"valence": -2.28, "conduction": 3.27}}, "HISS": {"monolayer WSe₂": {"valence": 0.0, "conduction": 1.82}, "amorphous HfO₂": {"valence": -2.81, "conduction": 3.55}}, "TASK": {"monolayer WSe₂": {"valence": 0.0, "conduction": 1.49}, "amorphous HfO₂": {"valence": -1.83, "conduction": 3.48}}, "r²SCAN": {"monolayer WSe₂": {"valence": 0.0, "conduction": 1.41}, "amorphous HfO₂": {"valence": -1.78, "conduction": 2.64}}}, "lowest held charges as the Fermi level rises through the gap of monolayer WSe₂": {"HSE06": ["+1"], "HISS": ["+1"], "TASK": ["+1"], "r²SCAN": ["+1"]}, "charge_transition_levels": [{"charges": "+1/0", "eV": {"HSE06": 3.55, "r²SCAN": 3.12}, "against monolayer WSe₂": {"over the conduction edge": ["HSE06", "r²SCAN"]}, "in_HSE06": {"both_charges_can_be_the_lowest": false, "note": "The two charges differ in their bonds, so the distortion and any relaxation energy include that rebonding, which may have a barrier.", "from the edges of monolayer WSe₂, eV": {"over_valence": 3.55, "under_conduction": -1.8}, "from the edges of amorphous HfO₂, eV": {"over_valence": 5.83, "under_conduction": -0.28}, "at the fixed atoms of charge 0": {"vertical_level_eV": 0.29, "relaxation_energy_eV": 3.25}, "eV in a cell of twice the area": 3.57}}, {"charges": "+1/−1", "eV": {"HSE06": 1.82, "HISS": 1.96, "TASK": 1.77, "r²SCAN": 1.54}, "against monolayer WSe₂": {"over the conduction edge": ["HSE06", "HISS", "TASK", "r²SCAN"]}, "in_HSE06": {"both_charges_can_be_the_lowest": true, "note": "The two charges differ in their bonds, so the distortion and any relaxation energy include that rebonding, which may have a barrier.", "from the edges of monolayer WSe₂, eV": {"over_valence": 1.82, "under_conduction": -0.07}, "from the edges of amorphous HfO₂, eV": {"over_valence": 4.11, "under_conduction": 1.45}, "eV in a cell of twice the area": 1.82}}, {"charges": "0/−1", "eV": {"HSE06": 0.1, "r²SCAN": -0.05}, "against monolayer WSe₂": {"in the gap": ["HSE06"], "under the valence edge": ["r²SCAN"]}, "in_HSE06": {"both_charges_can_be_the_lowest": false, "mass_weighted_distortion_angstrom_root_u": 13.6, "note": "The two charges differ in their bonds, so the distortion and any relaxation energy include that rebonding, which may have a barrier.", "from the edges of monolayer WSe₂, eV": {"over_valence": 0.1, "under_conduction": 1.65}, "from the edges of amorphous HfO₂, eV": {"over_valence": 2.38, "under_conduction": 3.17}, "at the fixed atoms of charge 0": {"vertical_level_eV": 1.51, "relaxation_energy_eV": 1.42}, "eV in a cell of twice the area": 0.08}}], "U = E(q+1) + E(q−1) − 2E(q), in eV, by q": {"0": {"r²SCAN": -3.16}}, "charge_states": [{"charge": "+1", "formation_energy_eV": {"HSE06": -1.57, "HISS": -1.6, "r²SCAN": -1.2}, "in_HSE06": {"net_spin_moment_mu_B": 0, "atoms": [{"atom": "H211", "bonds_angstrom": {"O190": 0.957}, "iao_charge": 0.36}, {"atom": "Hf51", "bonds_angstrom": {"O195": 1.927, "O106": 2.104, "O174": 2.132, "O189": 2.14, "O140": 2.284, "O126": 2.316, "O139": 2.481}, "iao_charge": 1.58, "iao_charge_in_the_clean_stack": 1.57}, {"atom": "O122", "bonds_angstrom": {"Hf68": 1.97, "Hf86": 1.996}, "bond_angles_degrees": [101.8], "iao_charge": -0.75, "iao_charge_in_the_clean_stack": -0.77}, {"atom": "Hf62", "bonds_angstrom": {"O112": 1.988, "O166": 1.999, "O138": 2.041, "O183": 2.095, "O199": 2.141}, "iao_charge": 1.61, "iao_charge_in_the_clean_stack": 1.61}, {"atom": "O178", "bonds_angstrom": {"Hf67": 2.106, "Hf65": 2.143, "Hf95": 2.225}, "bond_angles_degrees": [91.7, 100.8, 137.0], "iao_charge": -0.83, "iao_charge_in_the_clean_stack": -0.86}], "new_bonds_angstrom": {"Hf91–O163": 2.36, "O190–H211": 0.96}, "broken_bonds_angstrom": {"Hf51–O122": 2.87, "Hf62–O178": 3.14}, "largest_move_of_a_host_atom_angstrom": {"within 5 Å": 0.52, "beyond": 0.43}, "included_correction_for_periodic_images_eV": 0.05, "near_atoms_angstrom": {"H211": [0.56, 0.1, -0.71], "Se37": [-1.25, -0.65, 1.16], "O190": [1.23, 0.31, -1.35], "Se44": [2.08, -0.69, 1.24], "Se47": [0.42, 2.21, 1.2], "O125": [-1.12, 1.25, -1.92], "Hf59": [-1.93, -0.65, -2.23], "O201": [-1.0, -2.46, -1.63], "W42": [0.39, -1.63, 2.83], "W45": [-1.25, 1.26, 2.82], "Hf65": [0.79, 1.81, -2.76], "H210": [-1.47, -3.04, -1.02], "O137": [0.29, -1.18, -3.42], "Hf67": [2.39, -1.04, -2.56], "W48": [2.04, 1.23, 2.87], "Se34": [0.42, -3.53, 1.17], "Se40": [-2.89, 2.22, 1.17], "O178": [2.64, 0.9, -3.35], "Hf95": [4.77, 0.96, -2.7], "O183": [2.04, 3.29, -4.67], "O166": [5.03, 1.47, -4.83], "Hf62": [3.68, 2.6, -5.78], "O199": [1.96, 2.59, -7.05], "O112": [4.53, 4.29, -5.16], "O174": [1.93, 1.57, 8.45], "O195": [3.3, 3.75, 7.3], "O106": [4.28, 0.66, 8.07], "O138": [4.67, 2.58, -7.56], "Hf51": [3.78, 2.58, 8.76], "O139": [3.16, 1.1, -9.48], "O122": [6.35, 2.27, 7.53], "Hf86": [6.27, 0.52, 8.49], "O189": [3.13, 3.64, -9.63], "Hf68": [-5.87, 3.39, 8.81], "O126": [5.31, 4.26, 9.23], "O140": [5.59, 1.92, 9.98]}}, "change of HSE06's formation energy in a cell of twice the area, eV": -0.02, "higher_forms_without_the_electronic_search": {"r²SCAN": [{"eV_higher": 0.04, "net_spin_moment_mu_B": 0, "new_bonds_angstrom": {"Hf91–O163": 2.48, "O190–H211": 0.96}, "broken_bonds_angstrom": {"Hf62–O178": 2.98}}, {"eV_higher": 0.56, "net_spin_moment_mu_B": 0, "new_bonds_angstrom": {"Hf78–O177": 2.5, "O115–H211": 0.97}, "broken_bonds_angstrom": {"Hf66–O177": 2.85}}, {"eV_higher": 0.64, "net_spin_moment_mu_B": 0, "new_bonds_angstrom": {"O125–H211": 0.97}}]}}, {"charge": "0", "formation_energy_eV": {"HSE06": 1.98, "r²SCAN": 1.92}, "in_HSE06": {"net_spin_moment_mu_B": 1, "atoms": [{"atom": "H211", "bonds_angstrom": {"Se37": 1.554}, "iao_charge": 0.05}, {"atom": "W35", "bonds_angstrom": {"Se36": 2.49, "Se21": 2.49, "Se24": 2.491, "Se22": 2.52, "Se25": 2.529, "Se37": 2.843}, "iao_charge": 0.3, "iao_charge_in_the_clean_stack": 0.31}], "new_bonds_angstrom": {"Se37–H211": 1.55}, "largest_move_of_a_host_atom_angstrom": {"within 5 Å": 0.3, "beyond": 0.11}, "hirshfeld_spins": {"W35": 0.63}, "hyperfine_couplings_MHz": [{"atom": "Se37", "isotope": "Se-77", "isotropic": 707.0, "principal_values": [646.2, 729.9, 745.0]}, {"atom": "H211", "isotope": "H-1", "isotropic": 315.1, "principal_values": [312.6, 316.1, 316.5]}, {"atom": "W35", "isotope": "W-183", "isotropic": 36.1, "principal_values": [-1.8, 38.9, 71.2]}, {"atom": "W32", "isotope": "W-183", "isotropic": 2.5, "principal_values": [-0.5, 2.3, 5.8]}], "localised_orbitals": [{"eV": 0.23, "spin": "up", "filling": 1.0, "share_on_the_near_atoms": 0.3, "largest_shares": {"W35": 0.36, "H211": 0.1, "Se37": 0.08}}, {"eV": 1.58, "spin": "down", "filling": 0.0, "share_on_the_near_atoms": 0.35, "largest_shares": {"W35": 0.25, "H211": 0.1, "Se37": 0.07, "W45": 0.06}}], "included_correction_for_periodic_images_eV": 0.0, "near_atoms_angstrom": {"H211": [0.0, 0.0, 0.0], "Se37": [-1.09, -0.55, 0.96], "O190": [1.26, 0.33, -1.59], "Se44": [2.12, -0.65, 1.17], "Se47": [0.45, 2.26, 1.16], "O125": [-1.12, 1.31, -1.95], "Hf59": [-1.84, -0.63, -2.25], "O201": [-0.99, -2.47, -1.62], "W42": [0.42, -1.6, 2.76], "W45": [-1.22, 1.28, 2.75], "Hf65": [0.81, 1.84, -2.75], "H210": [-1.5, -3.04, -1.04], "Hf67": [2.38, -0.93, -2.64], "O137": [0.2, -1.23, -3.46], "W48": [2.07, 1.26, 2.82], "Se34": [0.45, -3.52, 1.13], "Se40": [-2.89, 2.25, 1.14], "W35": [-2.93, -1.62, 2.85], "Se36": [-1.24, -0.64, 4.39], "Se22": [-2.9, -3.49, 1.16], "Se25": [-4.57, -0.66, 1.18], "Se21": [-2.85, -3.51, 4.47], "Se24": [-4.57, -0.62, 4.43]}}, "change of HSE06's formation energy in a cell of twice the area, eV": 0.0, "higher_forms_without_the_electronic_search": {"r²SCAN": [{"eV_higher": 0.08, "net_spin_moment_mu_B": 1, "new_bonds_angstrom": {"Se37–H211": 1.58}}]}}, {"charge": "−1", "formation_energy_eV": {"HSE06": 2.08, "HISS": 2.31, "r²SCAN": 1.87}, "in_HSE06": {"net_spin_moment_mu_B": 0, "atoms": [{"atom": "H211", "bonds_angstrom": {"Hf78": 2.042, "Hf65": 2.082}, "bond_angles_degrees": [104.9], "iao_charge": -0.31}, {"atom": "Hf54", "bonds_angstrom": {"O114": 1.985, "O177": 2.069, "O191": 2.08, "O127": 2.094, "O164": 2.118, "O102": 2.306}, "iao_charge": 1.52, "iao_charge_in_the_clean_stack": 1.52}, {"atom": "O148", "bonds_angstrom": {"Hf75": 2.007, "Hf66": 2.09, "Hf92": 2.154}, "bond_angles_degrees": [96.7, 113.3, 146.6], "iao_charge": -0.77, "iao_charge_in_the_clean_stack": -0.78}, {"atom": "Hf65", "bonds_angstrom": {"O190": 1.918, "O125": 2.005, "H211": 2.082, "O187": 2.125, "O144": 2.125, "O177": 2.131}, "iao_charge": 1.46, "iao_charge_in_the_clean_stack": 1.55}, {"atom": "O178", "bonds_angstrom": {"Hf95": 2.111, "Hf62": 2.136, "Hf67": 2.15}, "bond_angles_degrees": [92.3, 101.1, 166.7], "iao_charge": -0.8, "iao_charge_in_the_clean_stack": -0.86}, {"atom": "O183", "bonds_angstrom": {"Hf62": 2.057, "Hf92": 2.081, "Hf66": 2.102}, "bond_angles_degrees": [98.6, 106.8, 144.9], "iao_charge": -0.76, "iao_charge_in_the_clean_stack": -0.77}], "new_bonds_angstrom": {"Hf65–H211": 2.08, "Hf78–H211": 2.04}, "broken_bonds_angstrom": {"Hf54–O148": 2.94, "Hf65–O178": 3.54, "Hf65–O183": 2.97}, "largest_move_of_a_host_atom_angstrom": {"within 5 Å": 0.61, "beyond": 0.37}, "included_correction_for_periodic_images_eV": 0.04, "near_atoms_angstrom": {"Se37": [-1.35, -0.7, 1.14], "Se44": [1.96, -0.72, 1.15], "O190": [1.46, 0.67, -1.78], "O125": [-1.29, 0.99, -1.82], "Se47": [0.32, 2.15, 1.17], "Hf59": [-2.05, -0.79, -2.22], "O201": [-1.02, -2.53, -1.61], "Hf65": [0.29, 2.04, -2.43], "W42": [0.3, -1.67, 2.79], "W45": [-1.34, 1.2, 2.8], "H211": [-1.08, 3.11, -1.28], "W48": [1.95, 1.18, 2.83], "O137": [0.26, -1.21, -3.44], "H210": [-1.48, -3.19, -1.07], "Hf67": [2.38, -0.76, -2.8], "Se34": [0.33, -3.58, 1.14], "Se40": [-2.99, 2.16, 1.18], "Hf78": [-2.9, 2.38, -1.84], "O187": [1.58, 3.63, -1.83], "O144": [0.13, 1.33, -4.42], "O177": [-0.38, 3.65, -3.65], "O178": [3.22, 0.81, -4.0], "O114": [-2.81, 4.5, -2.03], "Hf95": [4.91, 0.97, -2.75], "O191": [-1.9, -4.15, -3.66], "O183": [2.06, 3.24, -4.51], "O164": [-0.03, -5.37, -2.63], "Hf92": [1.43, 4.96, -3.52], "Hf66": [0.36, 2.94, -5.71], "Hf54": [-1.74, 5.21, -3.55], "Hf62": [3.64, 2.32, -5.46], "O127": [-2.3, 4.41, -5.4], "O148": [0.49, 5.01, -5.45], "Hf75": [0.58, -4.62, -6.34], "O102": [-3.99, 5.57, -3.94]}}, "change of HSE06's formation energy in a cell of twice the area, eV": -0.02, "higher_forms_without_the_electronic_search": {"HSE06": [{"eV_higher": 0.14, "net_spin_moment_mu_B": 0, "new_bonds_angstrom": {"Hf78–H211": 1.9}, "broken_bonds_angstrom": {"Hf65–O178": 3.05}}], "r²SCAN": [{"eV_higher": 0.13, "net_spin_moment_mu_B": 0, "new_bonds_angstrom": {"Hf78–H211": 1.9}}, {"eV_higher": 0.35, "net_spin_moment_mu_B": 0, "new_bonds_angstrom": {"Hf59–H211": 1.88}, "broken_bonds_angstrom": {"Hf59–O137": 2.86, "Hf65–O178": 2.92}}, {"eV_higher": 0.51, "net_spin_moment_mu_B": 0, "new_bonds_angstrom": {"Hf59–H211": 1.87}, "broken_bonds_angstrom": {"Hf54–O148": 3.22, "Hf65–O178": 3.25}}, {"eV_higher": 1.26, "net_spin_moment_mu_B": 0, "new_bonds_angstrom": {"Se47–H211": 1.62}, "broken_bonds_angstrom": {"Hf54–O148": 3.1, "Hf65–O178": 3.09}}]}}], "charges_tried_and_not_held": {"HISS": {"0": "the charge or a change of bonds went elsewhere in the stack"}, "TASK": {"0": "the charge or a change of bonds went elsewhere in the stack"}}, "agreement_of_the_functionals": {"values_of_U_of_one_sign": "1 of 1", "formation_energies_of_one_sign": "3 of 3"}, "run_times": ["r²SCAN relaxation in our DFT code, 32 runs (210 to 211 atoms): 117 to 1,904 s each on 16 vCPUs (AMD EPYC, AMD EPYC 9755, Intel Xeon, Intel Xeon 6975P-C).", "search of the defect's forms with the learned potential PET-MAD, 2 runs (211 atoms): 382 to 532 s each on 16 vCPUs (AMD EPYC).", "r²SCAN single point with a search for lower states in our DFT code, 5 runs (210 to 211 atoms): 329 to 1,011 s each on 32 vCPUs (AMD EPYC, Intel Xeon).", "r²SCAN rough single points on the proposed forms in our DFT code, 7 runs (211 atoms): 194 to 306 s each on 16 vCPUs (AMD EPYC, AMD EPYC 9755, Intel Xeon, Intel Xeon 6975P-C).", "relaxations with a learned potential, and not DFT, 6 runs (211 atoms): 7 to 18 s each on one shared H100.", "HSE06 relaxation in our DFT code, 2 runs (210 to 420 atoms): 37 to 58 s each on one H200.", "HSE06 single point with a search for lower states in our DFT code (210 atoms): 66 s on one H200.", "HSE06 relaxation in our DFT code, 6 runs (211 atoms): 428 to 1,900 s each on 32 vCPUs (AMD EPYC, Intel Xeon).", "HSE06 single point with a search for lower states in our DFT code, 5 runs (211 atoms): 2,078 to 3,199 s each on 32 vCPUs (AMD EPYC, Intel Xeon).", "HISS single point with a search for lower states in our DFT code, 3 runs (211 atoms): 1,876 to 2,480 s each on 32 vCPUs (AMD EPYC, Intel Xeon).", "HISS single point with a search for lower states in our DFT code (210 atoms): 122 s on one H200.", "TASK single point with a search for lower states in our DFT code, 4 runs (210 to 211 atoms): 364 to 727 s each on 32 vCPUs (AMD EPYC).", "HSE06 relaxation in our DFT code, 3 runs (421 atoms): 80 to 135 s each on one H100."]}